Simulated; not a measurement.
{"material": "amorphous Al₂SiO₅", "defect": "W in place of Al", "method": "These results are calculated by density functional theory, in the hybrid HSE06 unless a key names another functional. The film is modelled by 6 periodic cells, with no surface, which were chosen from 8 for a low energy, a wide gap and few dangling bonds. First the learned potential PET-MAD-S 1.6 quenched them from the melt at about 70 K/ps, with springs to keep hot anions from pairing. r²SCAN then aged each by keeping whichever of over 100 local disturbances lowered it, and r²SCAN+rVV10 relaxed it to zero stress. Plain r²SCAN then relaxed its atoms once more. Each site is a random Al atom of a cell. The film only relaxes about the defect, and isn't melted or annealed with it, so an impurity that was there during growth may be bonded otherwise. Our plane-wave PAW DFT code relaxed each charge at fixed volume and spin, first in r²SCAN (500 eV) from distorted starts and from the neighbouring charges' structures, and then in HSE06 (450 eV) from the best of those, at the k-point (¼, ¼, ¼), with Γ too for the band edges. Spin–orbit coupling and zero-point motion are left out. Charged cells have Kumagai and Oba's correction, and vertical levels that of Gake et al., both in our own code, with the film's dielectric constants from perturbation theory in r²SCAN, at Γ in one to three of its cells.", "known_error": "In our tests, mostly on vacancies, H and main-group guests in oxides and nitrides, a site's thermodynamic level in HSE06 moved by 0.05 eV in VASP at the same structures (root mean square), by 0.2 in a cell four times as large, and by 0.2 with 60% more starts, which moved a mean of six sites by 0.1. Most hardly moved, and a few by 1 eV or more. Those starts moved HSE06's vertical levels by 0.4 eV, and formation energies in both HSE06 and r²SCAN by 0.2, apart from two sites in Si₃N₄. Where we compared them, HSE06's gaps of such cells lay from about 1.5 eV under measured ones (SiO₂ and AlN) to about 1 over (Nb₂O₅), so whether a level near an edge is in a real film's gap isn't settled.", "check_against_measurements": "In HSE06, eleven vertical levels in amorphous oxides were 0.9 eV from measured absorption, photoemission and detrapping energies (root mean square), which misses our bar of 0.6, though an absorption also has the attraction that these leave out. The error in a change was 1.2 eV, against 2.1 for predicting none. HSE06's thermodynamic levels in two silicate glasses failed against redox potentials in melts: under 80% of pairs were in order, and changes were worse than predicting none. A melt compensates each charge and these cells don't, and the errors follow the defect's charge, by about 1 eV for each unit.", "warnings": ["Some of these results are doubtful; see the notes after them."], "definitions": "A level is the Fermi level at which two relaxed charges are equal in energy, whatever barrier lies between them. A vertical level keeps the atoms of its first charge, and has no attraction between electron and hole. Each method's edges are its own highest filled and lowest empty levels of the same cell with nothing added. They can be tail states, and they and the film's own traps can lie on the miscoordinated atoms that a fast quench leaves. U is the level at which a charge gains an electron less that at which it loses one. It is given only at sites where every carrier is on or beside the defect, and the spin on the W changes in both steps with no bond between anions made or broken, so its mean needn't be the difference of the mean levels. A carrier counts as spread if under about half of it lies in a sphere of 15 atoms' volume. So small a cell can't hold a shallow, hydrogen-like state. A state with no unpaired electron is spin-restricted. Each method has its own state of each charge, which is the lowest that it found, except that one with a spread carrier has to be 0.7 eV lower to count, and one with a carrier trapped elsewhere 0.5 eV. Charges that weren't tried can be lower, as the film itself can trap further carriers. A bond is any contact within 0.45 Å of the covalent radii's sum that no third atom bridges at over 80°. Formation energies have the Fermi level at the method's own valence edge, and exchange atoms with bcc W and fcc Al. They leave out what the glass itself gained, where undoing the defect shows a gain. If the W held all the change, its formal valence would be the charge plus 3. An atom's spin or share is that in its Voronoi cell.", "charges_tried": ["+2", "+1", "0", "−1"], "charges_left_out_as_too_large_for_the_cell": ["+3"], "site": "2 of 6", "place_angstrom": [11.02, 3.93, 8.86], "bonds_of_the_Al_that_was_there_in_r2scan": "O at 1.72, O at 1.83, O at 1.84, O at 1.86, O at 2.03 Å", "the_host_cells_atoms_by_number_of_bonds_in_r2scan": {"Al": {"4": 16, "5": 11, "6": 1}, "O": {"2": 30, "3": 38, "4": 2}, "Si": {"4": 13, "5": 1}}, "structure_before_relaxing_made_from_the_r2scan_host": {"lattice_angstrom": [[11.079, -0.088, 0.298], [-0.092, 10.997, 0.283], [0.301, 0.283, 11.0]], "positions_angstrom": {"Al1": [8.32, 9.48, 2.45], "Al2": [10.05, 2.22, 4.57], "Al3": [3.9, 4.94, 5.6], "Al4": [10.62, 6.99, 7.63], "Al5": [1.14, 9.15, 8.44], "Al6": [6.73, 7.76, 1.26], "Al7": [3.5, 9.99, 9.4], "Al8": [7.45, 3.25, 11.13], "Al9": [9.58, 10.1, 8.43], "Al10": [2.56, 9.08, 6.22], "Al11": [9.04, 7.84, 9.87], "Al12": [9.25, 2.22, 7.67], "Al13": [9.83, 6.77, 1.88], "Al14": [8.51, 3.86, 2.86], "Al15": [9.54, 1.32, 1.43], "Al16": [9.08, 5.54, 4.96], "Al17": [2.67, 10.23, 3.21], "Al18": [0.98, 4.23, 3.86], "Al19": [1.66, 1.98, 1.41], "Al20": [7.14, 1.62, 5.82], "Al21": [6.53, 9.28, 9.59], "Al22": [8.64, 0.31, 10.36], "Al23": [6.57, 4.61, 5.22], "Al24": [4.54, 7.04, 9.1], "Al25": [0.09, 7.11, 4.33], "Al26": [6.05, 2.32, 2.96], "Al27": [8.04, 5.15, 8.1], "O28": [1.95, 9.27, 10.18], "O29": [0.46, 5.68, 8.0], "O30": [9.19, 2.15, 3.0], "O31": [6.58, 2.79, 4.61], "O32": [3.12, 4.11, 4.31], "O33": [7.68, 5.02, 3.88], "O34": [10.85, 0.31, 4.79], "O35": [7.87, 5.13, 6.3], "O36": [8.77, 2.04, 11.02], "O37": [8.8, 9.84, 4.04], "O38": [9.01, 0.75, 8.56], "O39": [4.33, 9.93, 3.52], "O40": [2.69, 5.3, 6.7], "O41": [7.09, 3.27, 1.89], "O42": [9.29, 3.86, 8.23], "O43": [2.78, 7.23, 0.8], "O44": [4.39, 2.6, 2.6], "O45": [6.68, 2.18, 7.42], "O46": [2.12, 1.47, 8.75], "O47": [9.19, 9.67, 6.52], "O48": [2.08, 0.93, 2.95], "O49": [10.76, 4.17, 10.54], "O50": [5.41, 6.93, 7.6], "O51": [6.47, 0.67, 2.85], "O52": [2.1, 10.29, 4.94], "O53": [2.97, 2.56, 10.99], "O54": [4.42, 0.45, 9.49], "O55": [5.19, 3.97, 6.36], "O56": [4.92, 6.14, 10.51], "O57": [1.19, 8.13, 6.9], "O58": [0.13, 1.49, 0.96], "O59": [1.9, 1.23, 6.1], "O60": [2.02, 9.55, 1.78], "O61": [4.74, 0.02, 0.97], "O62": [0.26, 10.78, 8.01], "O63": [2.81, 6.72, 8.91], "O64": [0.75, 2.51, 4.41], "O65": [9.88, 6.75, 10.98], "O66": [11.14, 8.75, 4.73], "O67": [10.19, 6.49, 6.04], "O68": [4.82, 8.81, 9.49], "O69": [8.16, 4.76, 10.61], "O70": [8.91, 10.67, 1.36], "O71": [9.78, 6.63, 3.64], "O72": [10.52, 8.4, 8.78], "O73": [4.28, 3.05, 8.61], "O74": [5.27, 7.12, 1.75], "O75": [6.09, 2.35, 10.58], "O76": [10.08, 4.07, 4.4], "O77": [3.99, 8.23, 5.79], "O78": [9.46, 4.86, 1.74], "O79": [6.57, 9.38, 2.09], "O80": [3.86, 5.07, 1.9], "O81": [1.8, 3.55, 2.3], "O82": [0.22, 7.73, 1.23], "O83": [6.73, 8.28, 5.76], "O84": [7.4, 9.39, 8.09], "O85": [1.94, 4.03, 8.9], "O86": [8.38, 7.82, 1.85], "O87": [5.28, 6.05, 5.12], "O88": [7.28, 7.98, 10.51], "O89": [6.83, 10.92, 5.97], "O90": [6.76, 10.86, 10.44], "O91": [8.91, 6.65, 8.48], "O92": [9.09, 9.67, 10.1], "O93": [6.51, 4.49, 8.61], "O94": [1.26, 5.91, 4.01], "O95": [2.74, 9.84, 7.84], "O96": [8.93, 1.95, 5.95], "O97": [11.11, 2.34, 7.89], "Si98": [5.34, 7.43, 6.08], "Si99": [1.15, 1.21, 7.51], "Si100": [1.43, 0.9, 4.54], "Si101": [9.64, 5.13, 11.1], "Si102": [5.55, 0.85, 10.54], "Si103": [7.43, 9.55, 6.48], "Si104": [10.03, 9.82, 5.03], "Si105": [1.62, 8.35, 0.8], "Si106": [2.1, 5.53, 8.14], "Si107": [5.66, 3.39, 7.85], "Si108": [2.92, 2.74, 9.41], "Si109": [3.39, 3.83, 2.73], "Si110": [5.46, 10.49, 2.56], "Si111": [4.12, 6.33, 0.95], "W112": [11.02, 3.93, 8.86]}}, "gap_in_hse06_ev": 5.74, "gap_in_r2scan_ev": 4.62, "levels": [{"charges": "+2/+1", "above_valence_edge_in_hse06_ev": 2.39, "below_conduction_edge_in_hse06_ev": 3.35, "above_valence_edge_in_r2scan_ev": 1.63}, {"charges": "+1/0", "above_valence_edge_in_hse06_ev": 3.67, "below_conduction_edge_in_hse06_ev": 2.07, "above_valence_edge_in_r2scan_ev": 2.86}, {"charges": "0/−1", "above_valence_edge_in_hse06_ev": 4.26, "below_conduction_edge_in_hse06_ev": 1.49, "above_valence_edge_in_r2scan_ev": 3.31}], "vertical_levels": [{"from_charge": "+2", "to_charge": "+1", "above_valence_edge_in_hse06_ev": 3.8, "below_conduction_edge_in_hse06_ev": 1.94}, {"from_charge": "+1", "to_charge": "+2", "above_valence_edge_in_hse06_ev": 0.92, "below_conduction_edge_in_hse06_ev": 4.82}, {"from_charge": "+1", "to_charge": "0", "above_valence_edge_in_hse06_ev": 5.21, "below_conduction_edge_in_hse06_ev": 0.53}, {"from_charge": "0", "to_charge": "+1", "above_valence_edge_in_hse06_ev": 1.76, "below_conduction_edge_in_hse06_ev": 3.98}, {"from_charge": "0", "to_charge": "−1", "above_valence_edge_in_hse06_ev": 6.36, "below_conduction_edge_in_hse06_ev": -0.62, "notes_on_hse06": ["Here it lies within the conduction band."]}, {"from_charge": "−1", "to_charge": "0", "above_valence_edge_in_hse06_ev": 2.77, "below_conduction_edge_in_hse06_ev": 2.98}], "u_by_charge_in_hse06_ev": {"+1": 1.28, "0": 0.58}, "states_in_hse06": [{"charge": "+2", "unpaired_electrons": 1, "carriers": "on or beside the defect", "lowest_of_the_charges_tried_at_fermi_levels": "below 2.39 eV", "formation_energy_in_r2scan_ev": 1.77, "correction_included_in_hse06_ev": 1.32, "bonds_of_the_added_W": "O at 1.78, O at 1.87, O at 1.89, O at 1.97, O at 2.07 Å", "atoms_with_most_spin": [{"atom": "W112", "spin": 0.73}, {"atom": "O85", "spin": 0.11, "from_the_added_atom_angstrom": 1.9, "bonds": "Si at 1.68, W at 1.87 Å"}], "unpaired_electrons_tried_in_either_method": [1], "starts": {"HSE06": 1, "r²SCAN": 8}, "largest_force_ev_per_angstrom": 0.022, "relaxed_positions_of_atoms_that_moved_over_0.15_angstrom": {"Al4": [10.28, 6.88, 7.68], "Al10": [2.74, 9.2, 6.19], "Al12": [8.7, 2.23, 7.64], "Al20": [7.1, 1.56, 5.65], "O29": [0.52, 5.82, 7.92], "O40": [2.72, 5.49, 6.61], "O45": [6.82, 2.22, 7.34], "O46": [2.16, 1.26, 8.76], "O57": [1.49, 7.94, 6.87], "O63": [2.82, 6.99, 8.82], "O66": [11.15, 8.71, 4.91], "O72": [10.54, 8.33, 8.64], "O73": [4.3, 2.83, 8.54], "O77": [4.13, 8.27, 5.88], "O85": [1.97, 3.8, 8.92], "O91": [8.77, 6.62, 8.56], "Si106": [2.04, 6.52, 7.54], "Si108": [2.96, 2.55, 9.41], "W112": [11.22, 3.9, 8.84]}}, {"charge": "+1", "unpaired_electrons": 2, "carriers": "on or beside the defect", "lowest_of_the_charges_tried_at_fermi_levels": "above 2.39 eV and below 3.67 eV", "formation_energy_in_r2scan_ev": 3.4, "correction_included_in_hse06_ev": 0.4, "bonds_of_the_added_W": "O at 1.87, O at 1.89, O at 1.96, O at 2.08, O at 2.09 Å", "atoms_with_most_spin": [{"atom": "W112", "spin": 1.51}, {"atom": "O29", "spin": 0.1, "from_the_added_atom_angstrom": 2.1, "bonds": "Si at 1.66, Al at 1.78, W at 2.08 Å"}], "unpaired_electrons_tried_in_either_method": [0, 2], "starts": {"HSE06": 1, "r²SCAN": 13}, "largest_force_ev_per_angstrom": 0.035, "relaxed_positions_of_atoms_that_moved_over_0.15_angstrom": {"Al4": [10.28, 6.84, 7.74], "Al10": [2.75, 9.21, 6.21], "Al12": [8.92, 2.19, 7.62], "O29": [0.55, 5.95, 8.09], "O40": [2.69, 5.56, 6.58], "O45": [6.86, 2.23, 7.35], "O46": [2.1, 1.29, 8.73], "O49": [10.78, 4.39, 10.48], "O57": [1.5, 7.99, 6.91], "O63": [2.88, 7.02, 8.82], "O66": [11.14, 8.7, 4.93], "O72": [10.49, 8.36, 8.62], "O73": [4.34, 2.75, 8.53], "O74": [5.16, 7.28, 1.71], "O77": [4.14, 8.3, 5.89], "O85": [2.05, 3.82, 8.8], "O91": [8.75, 6.6, 8.58], "O97": [11.05, 2.18, 7.74], "Si106": [2.02, 6.54, 7.6], "Si108": [2.95, 2.56, 9.36], "W112": [11.27, 3.84, 8.76]}}, {"charge": "0", "unpaired_electrons": 3, "carriers": "on or beside the defect", "lowest_of_the_charges_tried_at_fermi_levels": "above 3.67 eV and below 4.26 eV", "formation_energy_in_r2scan_ev": 6.26, "bonds_of_the_added_W": "O at 1.95, O at 2.02, O at 2.02, O at 2.08, O at 2.22 Å", "atoms_with_most_spin": [{"atom": "W112", "spin": 2.29}, {"atom": "O49", "spin": 0.15, "from_the_added_atom_angstrom": 2.0, "bonds": "Si at 1.58, W at 1.95 Å"}, {"atom": "O42", "spin": 0.12, "from_the_added_atom_angstrom": 2.0, "bonds": "Al at 1.74, Al at 1.80, W at 2.02 Å"}, {"atom": "O29", "spin": 0.12, "from_the_added_atom_angstrom": 2.1, "bonds": "Si at 1.64, Al at 1.79, W at 2.08 Å"}], "other_minima": [{"uncorrected_energy_over_this_in_hse06_ev": 0.45, "unpaired_electrons": 1}], "unpaired_electrons_tried_in_either_method": [1, 3], "starts": {"HSE06": 3, "r²SCAN": 18}, "largest_force_ev_per_angstrom": 0.025, "relaxed_positions_of_atoms_that_moved_over_0.15_angstrom": {"Al12": [8.94, 2.13, 7.56], "Al20": [7.06, 1.58, 5.68], "O29": [0.57, 5.9, 8.24], "O42": [9.14, 3.74, 8.17], "O45": [6.81, 2.22, 7.34], "O46": [2.01, 1.61, 8.66], "O49": [10.89, 4.34, 10.59], "O63": [2.95, 6.84, 8.89], "O73": [4.34, 2.91, 8.56], "O85": [2.13, 4.17, 9.0], "O96": [8.83, 1.86, 5.8], "O97": [10.9, 2.15, 7.61], "Si106": [2.19, 5.65, 8.2], "W112": [11.08, 3.82, 8.71]}}, {"charge": "−1", "unpaired_electrons": 0, "carriers": "on or beside the defect", "lowest_of_the_charges_tried_at_fermi_levels": "above 4.26 eV", "formation_energy_in_r2scan_ev": 9.57, "correction_included_in_hse06_ev": 0.02, "bonds_of_the_added_W": "O at 1.73, O at 2.03, O at 2.19, O at 2.19, O at 2.38, Si at 2.42 Å", "other_minima": [{"uncorrected_energy_over_this_in_hse06_ev": 0.09, "unpaired_electrons": 0}, {"uncorrected_energy_over_this_in_hse06_ev": 0.17, "unpaired_electrons": 2}], "unpaired_electrons_tried_in_either_method": [0, 2, 4], "starts": {"HSE06": 3, "r²SCAN": 16}, "largest_force_ev_per_angstrom": 0.025, "relaxed_positions_of_atoms_that_moved_over_0.15_angstrom": {"Al1": [8.44, 9.61, 2.33], "Al8": [7.31, 3.33, 11.06], "Al12": [9.41, 2.22, 7.52], "Al14": [8.4, 3.92, 2.66], "Al15": [9.68, 1.44, 1.27], "Al19": [1.71, 1.91, 1.58], "O30": [9.15, 2.31, 2.88], "O36": [8.5, 2.02, 11.07], "O40": [2.69, 5.16, 6.83], "O41": [6.92, 3.38, 1.83], "O43": [2.9, 7.34, 0.8], "O45": [6.53, 2.08, 7.37], "O48": [2.31, 0.9, 3.05], "O49": [10.81, 2.62, 10.73], "O53": [2.87, 2.43, 11.05], "O58": [0.17, 1.27, 1.61], "O59": [2.06, 1.14, 6.06], "O70": [9.05, 10.74, 1.19], "O75": [5.93, 2.4, 10.57], "O76": [10.25, 4.06, 4.54], "O79": [6.67, 9.48, 2.0], "O85": [2.0, 4.15, 9.21], "O97": [11.18, 2.32, 7.57], "Si101": [9.67, 5.21, 10.92], "W112": [10.91, 3.76, 9.44]}}], "notes_on_the_results": {"warnings": ["HSE06 often shares a hole between two O in silica, as at five of our six sites of Al there, where spin resonance finds it on one."]}}